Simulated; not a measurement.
{"material": "amorphous Si₆₇Ca₃₃ oxynitride with 59% N", "family": "silicate glasses and oxynitrides", "design": {"base": "Si", "second": "Ca", "second_percent": 33, "third": null, "third_percent": 0, "fourth": null, "fourth_percent": 0, "nitrogen": 59}, "nominal_atomic_percent": {"Ca": 14.41, "N": 33.23, "O": 23.09, "Si": 29.26}, "method": "One cell of this glass, which learned potentials quenched from the melt and DFT then relaxed. One cell's values scatter about the glass's. Springs kept the hot anions from pairing. So fast a quench leaves more disorder than a real glass has, and the composition may really crystallise or unmix. VASP then calculated the cells in r²SCAN+rVV10 at one k-point, without spin. A cell counts as relaxed if no force is over 0.15 eV/Å. A learned potential proposes how the ions follow a strain or a field, and directions in which it slides are pinned. That can leave one cell's modulus a fifth too high. The moduli are Voigt's averages, an upper bound. Neighbours are counted within 1.32 times the cation's usual distance to its three nearest anions, and their means are over the cations. The mean bond length averages each kind of bond's median. The formation energy is from the elements' crystals and molecules, whose runs had their own cutoff and k-meshes, with no correction. The electrons' responses are plain r²SCAN's. The spectrum is of independent electrons on a finer mesh, with the empty bands raised by HSE06's shift. Tauc's line is fitted where α is 30,000 to 200,000 per cm, and no gap is given where it ends well below the cells' lowest transitions. The index is at 633 nm, from ε∞ in a finite field, with that spectrum's dispersion.", "check_against_measurements": {"summary": "Against measurements on dense films and bulk glasses of oxides and oxynitrides, this method's mean error, and its root-mean-square error in a change, were: density 1% low and 5% (45 cases); Young's modulus 18% low and 21% (29 cases); index 1% high and 3% (34 cases); dielectric constant κ 3% low and 37% (76 cases); Tauc gap 13% low and 23% (31 cases, and 1 with no value). Over amorphous materials of all sorts, they were 1% high and 2% for 50 bond lengths, and 1% high and 13% for 53 coordination numbers. No formation energy or thermal conductivity was compared.", "properties": {"density": {"bar": "met", "least_change_taken_as_resolved": "12%"}, "Young's modulus": {"bar": "missed, with an error in a change of 21% (23% among films), against a bar of 11% and 64% for predicting no change", "least_change_taken_as_resolved": "26%"}, "refractive index": {"bar": "missed, with an error in a change of 4.1% among films, against a bar of 3.5% and 19% for predicting no change", "least_change_taken_as_resolved": "7%"}, "dielectric constant κ": {"bar": "missed, with an error in a change of 37% (45% among films), against a bar of 15% and 90% for predicting no change", "least_change_taken_as_resolved": "45%"}, "Tauc gap": {"bar": "missed, with an error in a change of 23%, against a bar of 9% and 39% for predicting no change", "least_change_taken_as_resolved": "26%"}, "mean bond length": {"bar": "missed, with an error in a change of 2.7% among films, against a bar of 2% and 22% for predicting no change", "least_change_taken_as_resolved": "4%"}, "mean coordination number": {"bar": "missed, with an error in a change of 13% (15% among films), against a bar of 10% and 69% for predicting no change", "least_change_taken_as_resolved": "17%"}}}, "atoms_in_the_cell": {"Ca": 15, "N": 34, "O": 24, "Si": 30}, "density_g_per_cm3": 2.902, "youngs_modulus_gpa": 129.976, "mean_coordination": 4.8, "mean_bond_length_angstrom": 2.065, "formation_energy_ev_per_atom": -2.004, "static_dielectric_constant": 9.547, "refractive_index": 1.872, "tauc_gap_ev": 4.767, "bulk_modulus_gpa": 97.515, "shear_modulus_gpa": 50.857, "electronic_dielectric_constant": 3.411, "hse06_gap_between_levels_at_gamma_ev": 3.996, "failures": [], "structure_from_the_learned_potential": {"cubic_cell_side_angstrom": 10.986, "positions_angstrom": {"Ca": [[2.057, 7.564, 9.569], [5.921, 1.853, 8.76], [10.071, 4.344, 0.428], [5.128, 4.937, 4.858], [6.8, 6.941, 8.095], [0.583, 8.334, 1.571], [10.124, 6.094, 7.551], [3.988, 10.452, 0.663], [10.239, 6.069, 3.816], [9.165, 9.892, 7.954], [7.035, 5.002, 1.324], [6.425, 9.616, 5.427], [2.215, 2.675, 5.391], [10.248, 10.843, 0.146], [3.328, 3.189, 1.255]], "N": [[3.845, 1.813, 7.262], [4.931, 8.025, 1.336], [1.567, 4.296, 0.017], [10.896, 6.121, 1.649], [10.093, 2.377, 9.998], [8.91, 3.714, 2.639], [1.791, 10.629, 2.712], [5.704, 0.935, 5.221], [0.159, 0.266, 8.741], [10.01, 2.171, 7.043], [4.327, 9.966, 6.821], [7.182, 8.385, 10.278], [6.553, 3.087, 4.218], [4.494, 7.866, 8.632], [8.123, 0.312, 9.834], [4.724, 5.134, 0.503], [8.724, 1.661, 4.507], [4.063, 6.357, 3.028], [7.43, 3.132, 10.366], [1.507, 2.954, 8.501], [5.439, 1.001, 2.366], [9.259, 10.434, 5.749], [8.489, 4.532, 8.021], [6.662, 10.077, 0.992], [7.278, 5.626, 3.722], [2.431, 6.926, 0.796], [4.125, 2.941, 9.839], [3.323, 5.346, 8.833], [0.447, 1.148, 4.787], [8.706, 8.037, 4.297], [8.337, 5.859, 10.467], [5.403, 10.502, 9.514], [2.696, 7.354, 6.723], [1.869, 9.265, 5.395]], "O": [[3.923, 2.861, 3.701], [0.037, 7.022, 5.826], [2.782, 4.896, 5.064], [2.063, 9.477, 8.208], [1.637, 6.984, 3.929], [9.072, 7.709, 8.577], [3.894, 9.257, 3.599], [7.475, 7.44, 1.862], [7.569, 10.33, 3.506], [0.725, 5.742, 8.905], [1.468, 9.746, 10.694], [6.013, 7.963, 3.96], [6.738, 9.167, 7.556], [6.048, 4.929, 9.133], [9.82, 8.502, 10.982], [2.048, 4.722, 2.521], [2.738, 0.726, 9.612], [8.173, 1.189, 1.783], [8.842, 4.219, 5.432], [10.24, 10.068, 3.147], [7.384, 2.37, 6.783], [3.222, 0.475, 4.941], [10.603, 1.469, 2.265], [5.159, 6.052, 6.73]], "Si": [[4.007, 6.502, 1.173], [9.977, 1.034, 5.612], [3.938, 6.554, 7.661], [10.968, 1.96, 8.574], [7.474, 7.255, 3.53], [7.16, 1.856, 5.243], [4.653, 7.951, 3.067], [9.136, 2.058, 2.827], [2.624, 5.681, 3.695], [4.562, 4.601, 9.842], [0.382, 0.373, 3.299], [7.684, 4.597, 9.491], [8.748, 3.368, 6.888], [5.229, 9.351, 8.257], [1.396, 5.581, 1.141], [5.234, 1.954, 3.715], [8.757, 7.544, 10.194], [9.033, 9.685, 4.227], [6.563, 8.377, 0.894], [8.52, 1.92, 10.13], [4.278, 0.608, 6.205], [1.483, 7.564, 5.485], [2.839, 9.086, 6.825], [6.915, 0.198, 2.226], [3.059, 2.143, 8.754], [6.896, 10.184, 10.257], [2.596, 10.168, 4.114], [1.569, 10.595, 9.304], [7.949, 4.134, 3.987], [1.739, 4.555, 9.325]]}}, "structure_relaxed_by_dft": {"cubic_cell_side_angstrom": 10.965, "positions_angstrom": {"Ca": [[2.045, 7.537, 9.554], [5.912, 1.853, 8.757], [10.046, 4.34, 0.418], [5.116, 4.906, 4.866], [6.77, 6.939, 8.079], [0.566, 8.308, 1.582], [10.092, 6.075, 7.527], [3.928, 10.424, 0.653], [10.215, 6.033, 3.801], [9.142, 9.878, 7.93], [7.006, 4.958, 1.324], [6.405, 9.602, 5.411], [2.202, 2.666, 5.419], [10.211, 10.81, 0.159], [3.325, 3.175, 1.255]], "N": [[3.853, 1.819, 7.256], [4.908, 8.026, 1.339], [1.562, 4.274, 0.02], [10.861, 6.102, 1.634], [10.056, 2.388, 9.967], [8.9, 3.713, 2.62], [1.826, 10.62, 2.694], [5.695, 0.934, 5.207], [0.146, 0.259, 8.746], [10.008, 2.159, 7.023], [4.309, 9.951, 6.81], [7.154, 8.369, 10.242], [6.555, 3.082, 4.219], [4.486, 7.853, 8.617], [8.082, 0.332, 9.797], [4.713, 5.121, 0.515], [8.724, 1.66, 4.48], [4.066, 6.348, 3.038], [7.408, 3.147, 10.396], [1.501, 2.945, 8.478], [5.447, 1.033, 2.348], [9.249, 10.414, 5.726], [8.453, 4.51, 8.006], [6.671, 10.054, 0.99], [7.272, 5.613, 3.729], [2.419, 6.906, 0.798], [4.119, 2.931, 9.831], [3.302, 5.342, 8.832], [0.467, 1.144, 4.77], [8.734, 8.017, 4.236], [8.307, 5.859, 10.442], [5.374, 10.497, 9.499], [2.678, 7.338, 6.717], [1.855, 9.247, 5.379]], "O": [[3.923, 2.883, 3.709], [0.04, 6.965, 5.798], [2.752, 4.894, 5.071], [2.045, 9.448, 8.197], [1.639, 6.985, 3.903], [9.057, 7.7, 8.55], [3.926, 9.251, 3.654], [7.448, 7.396, 1.837], [7.556, 10.313, 3.497], [0.696, 5.73, 8.906], [1.489, 9.715, 10.687], [6.029, 7.947, 3.953], [6.722, 9.172, 7.546], [6.025, 4.92, 9.118], [9.783, 8.501, 10.963], [2.061, 4.719, 2.507], [2.729, 0.722, 9.59], [8.192, 1.174, 1.757], [8.847, 4.2, 5.422], [10.236, 10.067, 3.115], [7.388, 2.33, 6.776], [3.206, 0.497, 4.94], [10.617, 1.48, 2.243], [5.14, 6.033, 6.717]], "Si": [[3.994, 6.491, 1.182], [9.973, 1.03, 5.59], [3.918, 6.54, 7.653], [10.94, 1.951, 8.562], [7.48, 7.236, 3.505], [7.166, 1.836, 5.226], [4.658, 7.944, 3.073], [9.142, 2.058, 2.809], [2.624, 5.674, 3.691], [4.542, 4.593, 9.834], [0.413, 0.381, 3.274], [7.657, 4.591, 9.48], [8.742, 3.347, 6.881], [5.204, 9.348, 8.246], [1.386, 5.561, 1.138], [5.235, 1.965, 3.711], [8.727, 7.533, 10.169], [9.029, 9.671, 4.199], [6.544, 8.358, 0.883], [8.49, 1.927, 10.136], [4.274, 0.613, 6.194], [1.478, 7.544, 5.471], [2.825, 9.069, 6.811], [6.911, 0.207, 2.212], [3.053, 2.144, 8.742], [6.87, 10.168, 10.23], [2.599, 10.158, 4.114], [1.56, 10.568, 9.293], [7.947, 4.122, 3.981], [1.72, 4.54, 9.308]]}}, "run_times": ["melt and quench on the learned potential PET-MAD-S 1.6 (with VASP's single points, to correct its pressure), 6 runs (96 to 103 atoms): 2,657 to 6,745 s each on 4 vCPUs (AMD EPYC, Intel Xeon).", "r²SCAN+rVV10 relaxation in VASP, 6 runs (96 to 103 atoms): 346 to 2,008 s each on 16 vCPUs (AMD EPYC, Intel Xeon).", "r²SCAN response to a field in VASP, 4 runs (101 to 103 atoms): 794 to 1,054 s each on 16 vCPUs (Intel Xeon).", "r²SCAN+rVV10 force constants in VASP, 4 runs (101 to 103 atoms): 398 to 1,311 s each on 16 vCPUs (AMD EPYC, Intel Xeon).", "r²SCAN+rVV10 elastic constants in VASP, 6 runs (96 to 103 atoms): 617 to 1,180 s each on 16 vCPUs (AMD EPYC, Intel Xeon).", "HSE06 levels in VASP, 4 runs (101 to 103 atoms): 101 to 228 s each on 16 vCPUs (AMD EPYC, Intel Xeon).", "r²SCAN optical spectrum in VASP, 4 runs (101 to 103 atoms): 395 to 760 s each on 16 vCPUs (AMD EPYC, Intel Xeon)."]}